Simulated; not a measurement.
{"formula": "FeCl2", "space_group": "C2/m", "property": "band gap and magnetic moments under pressure", "method": {"name": "r²SCAN+U+rVV10 (U = 2.5 eV on Fe), from cells of slightly less and more volume with the shape and atoms relaxed, at 0 K", "program": "dft", "known_error": "In our tests of r²SCAN on nine mostly stiff crystals without moments, the gap's dE/d ln V was on average 1.0 eV from the measured one and its dE/dP 7 meV per GPa, though a soft crystal's error per GPa can be many times that, and those tests say nothing of a magnet's slopes."}, "notes": ["Its molecules, chains or layers are only weakly bound to one another, so the modulus, and any slope per GPa, is rough.", "The remaining notes are on the crystal's structure and ground state.", "In our tests on five chlorides and bromides, the gap in r²SCAN with a U was up to 1.5 eV too narrow.", "r²SCAN+U+rVV10 can choose the wrong magnetic order, or give one to a crystal that really has none.", "With a U, an order of the d orbitals can distort a crystal far more than it really does."], "caution": "Some of these results are doubtful; see the notes after them.", "values": {"gap_slope_with_pressure_meV_per_GPa": -38.7, "gap_slope_with_log_volume_eV": 0.88, "least_direct_gap_slope_with_log_volume_eV": 1.02, "log_moment_slope_with_log_volume": 0.01, "hydrostatic_bulk_modulus_GPa": 22.7}, "measured": ["Measured on FeCl2 (R-3m): bulk modulus 35.3 GPa."], "structure": {"cell": {"a": 6.283, "b": 3.543, "c": 6.211, "beta": 110.33}, "sites": [["Fe", "2a", 0, 0, 0], ["Cl", "4i", 0.2529, 0, 0.7629]], "relaxed_in": "r²SCAN+U+rVV10 (U = 2.5 eV on Fe)", "starting_structure": "a calculated one from the Materials Project"}, "ground_state": {"method": "r²SCAN+U+rVV10", "program": "dft", "energy_above_hull_meV_per_atom": 0, "band_gap_eV": 2.59, "magnetic_order": "antiferromagnetic"}, "notes_on_the_results": {"notes": ["With 2% less and more volume (steps of 0.02 in ln V), and the shape and atoms relaxed, in the same magnetic order, the pressure changes by +0.50 and −0.41 GPa, which is a bulk modulus of 22.7 GPa. Each 1% of volume changes a by 0.16%, b by 0.15% and c by 0.62%, and the angles too.", "The r²SCAN+U+rVV10 gap changes by −18 meV when squeezed and by +17 meV when stretched, so dE/d ln V is 0.88 eV and dE/dP is −38.7 meV per GPa.", "The least direct gap changes by −21 meV when squeezed and by +20 meV when stretched, so its dE/d ln V is 1.02 eV and its dE/dP is −45.0 meV per GPa.", "The integral of the spin density's size, which is 1.34 μB per atom, changes by −0.03% when squeezed and by +0.02% when stretched, so d ln m/d ln V is 0.01.", "A slope of under 1 eV in the volume is within the method's error, so even its sign is unsure.", "The remaining notes are on the crystal's structure and ground state.", "The crystal's relaxation began in space group R-3m with 3 atoms in the primitive cell, and didn't keep that symmetry.", "Learned potentials relaxed some other structures of this formula and put them higher, and DFT didn't calculate them, so one may still be lower."]}, "run_times": {"this_property": ["r²SCAN+U+rVV10 relaxation in a fixed cell, 9 runs (6 atoms, 324 k-points, spin-polarised): from 8 s (1 step) to 17 s (3 steps) on 16 vCPUs (AMD EPYC), summing to 1.8 min.", "r²SCAN+U+rVV10 single point with band energies, 3 runs (6 atoms, 324 k-points, bands at 44 k-points, spin-polarised): 6 to 10 s each on 16 vCPUs (AMD EPYC), summing to 25 s.", "Together these used 36 vCPU-minutes."]}}